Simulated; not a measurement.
{"material": "amorphous SiO₂/largely crystalline HfO₂ with an oxide layer of 75% Al and 25% V", "family": "dipole layers between amorphous silica and largely crystalline hafnia", "design": {"dopant": "V", "codopant": "Al", "share": 75}, "added_cations_1e14_per_cm2": {"Al": 5.44, "V": 1.81}, "method": "Learned potentials made this structure. NEP89 quenched the two films, and PET-MAD relaxed them, and then, with every mass set to 25 u, melted the middle of the stack at 5000 K, held it at 3200 K for 4.5 ps, cooled it to 1400 K in 9 ps and then to 100 K, and relaxed it. r²SCAN at 500 eV (PAW, Γ point, dipole correction) then relaxed it for up to 12 steps, towards 0.12 eV/Å. Atoms tagged 0 stayed where the potentials put them, and those tagged 2 moved as one body. The undoped stacks' and crystalline oxides' values were calculated beforehand in the DFT code, with the same PAW files. A threshold shift is the vacuum step of a blank, which is the same stack with a layer of HfO₂, less this stack's.", "check_against_measurements": "This method missed its check: for six elements, differences between mean shifts were 0.32 V off, where 0.25 was allowed and predicting no change gives 0.44. That supports a large change's direction, and not its size. The other quantities are unchecked. Measured with Al alone, in other stacks: +40 mV for each 10¹⁴/cm² (Suarez-Segovia et al., IEEE Electron Device Letters), and +0.12 V for 0.56 nm of its oxide (Zheng et al., IEEE Transactions on Electron Devices, 2022). No measured shift was compared for V.", "limits": "There is no silicon channel, gate metal or fixed charge, and the layer was put at the interface by hand. The potentials have no explicit long-range electrostatics. PET-MAD's energies favour large dipoles more than r²SCAN's do, so it probably exaggerates differences between layers. The slab's free faces can set its gap. The melt's height is fixed by an assumed volume for each oxide, which the added thickness mostly repeats.", "note": "This is one small glass. Its step scatters from glass to glass by 0.6 to 1.2 V, depending on the layer, so only the mean of many is a prediction. A state's shares are as the DFT code divides it among the atoms, and another division would give other shares.", "zero_of_the_shifts": "The blank only adds HfO₂ to HfO₂, which should shift nothing, yet its vacuum step lies 0.26 ± 0.05 V from that of the stack with no layer, for an unknown cause. So the zero of these shifts is unsure by about that much, and those from the blank were mostly more negative than the measured ones.", "threshold_shift_of_all_cells_V": {"mean": 0.284, "standard_error": 0.077, "cells": 127, "mean_from_the_stack_with_no_layer": 0.555}, "r2SCAN": {"vacuum_step_hafnia_less_silica_eV": -1.859, "slab_gap_eV": 2.3, "highest_filled_state_shares": {"Si": 0.0, "O": 0.95, "Hf": 0.05, "Al": 0.0, "V": 0.0}, "lowest_empty_state_shares": {"Si": 0.0, "O": 0.28, "Hf": 0.02, "Al": 0.0, "V": 0.7}, "threshold_shift_V": 0.897, "largest_force_left_eV_per_angstrom": 0.154, "dopants": {"Al": {"effective_coordination_number": 3.93, "oxygen_bond_angstrom": 1.765, "share_of_its_oxygens_on_Si": 0.3, "share_of_its_oxygens_on_Hf": 0.75}, "V": {"effective_coordination_number": 3.99, "oxygen_bond_angstrom": 1.735, "share_of_its_oxygens_on_Si": 0.12, "share_of_its_oxygens_on_Hf": 0.75}}, "Si_O_Si_bridges": 41, "oxygens_on_one_Si": 14, "O_O_bonds": 0}, "structure_from_the_learned_potentials": {"cell_angstrom": [10.5, 10.5, 29.0], "elements": "Si O Si O O Si Si O Si O O O O Si O Si O O O O Si O Si O O Si Si Si O O O O Si O O Si O O O Si O O O Si O Si O O O O O O O Si Si O O O O O O O Si Si Si O Si O O Si O O Hf Hf Hf Hf Hf O O O Hf Hf O Hf Hf O O O O O O Hf O O O O O O Hf Hf O Hf O O O O O O Hf O O O Hf O Hf O Hf Hf O O O O O Hf O Hf O O O O O Hf Hf O Hf Hf O O O O O O O O O O O Al Al Al O Al O V O Al V O O O O Al O O O O", "tags": "1111001010010000000001011110000101010010101000101011001100011111111100112221222221112211211212121111121211121212221211212212121212211221211121221111111111111111111111", "positions_angstrom": [[7.882, 5.157, 8.968], [2.312, 3.786, 10.522], [1.285, 1.054, 12.032], [0.714, 9.229, 15.435], [0.617, 8.298, 5.9], [5.634, 7.336, 8.581], [8.104, 4.063, 11.978], [6.863, 6.361, 9.031], [1.04, 0.315, 15.099], [8.092, 10.269, 7.977], [0.619, 5.64, 6.036], [4.946, 8.038, 9.854], [3.835, 1.949, 5.41], [0.667, 4.243, 6.866], [4.625, 6.351, 7.755], [8.202, 0.136, 6.382], [4.425, 3.103, 7.652], [7.179, 9.641, 5.57], [0.771, 4.534, 8.465], [8.822, 2.155, 8.611], [4.677, 1.736, 8.49], [7.979, 4.347, 10.389], [8.435, 2.931, 7.244], [2.357, 8.655, 9.888], [8.527, 7.637, 12.438], [5.492, 8.962, 16.25], [3.449, 2.805, 11.115], [1.352, 7.004, 6.496], [7.817, 1.752, 6.259], [5.42, 7.312, 5.409], [9.778, 3.491, 6.544], [1.268, 0.33, 13.508], [3.579, 0.453, 6.053], [6.911, 4.832, 12.848], [2.006, 3.444, 6.434], [3.521, 7.752, 10.588], [9.753, 10.49, 5.902], [1.272, 7.04, 8.13], [3.663, 7.879, 12.187], [5.799, 8.831, 5.975], [8.022, 2.467, 12.335], [2.869, 7.014, 5.948], [2.668, 1.868, 12.202], [7.788, 0.97, 9.025], [6.238, 1.427, 8.814], [0.658, 9.84, 6.398], [9.25, 5.996, 8.676], [2.009, 0.063, 5.844], [10.112, 8.838, 10.329], [0.725, 9.852, 8.007], [8.148, 0.638, 10.532], [9.152, 10.2, 12.54], [3.978, 0.544, 7.631], [3.627, 3.347, 6.256], [2.088, 5.304, 11.03], [1.282, 0.269, 10.618], [5.976, 8.555, 7.568], [4.214, 4.76, 5.657], [7.401, 4.099, 7.767], [4.622, 3.566, 11.887], [0.527, 8.273, 12.663], [3.978, 1.853, 9.932], [9.673, 8.727, 11.936], [0.332, 5.985, 8.994], [8.924, 1.174, 11.846], [2.261, 5.393, 12.607], [0.991, 9.49, 9.636], [0.655, 5.956, 10.564], [4.566, 9.791, 5.492], [4.319, 6.324, 6.152], [10.388, 1.888, 11.904], [3.21, 6.189, 10.262], [6.875, 4.52, 22.059], [9.462, 2.767, 23.158], [4.212, 9.769, 23.151], [2.576, 8.068, 18.234], [9.464, 9.766, 23.155], [8.315, 1.02, 23.583], [5.466, 6.268, 21.575], [2.744, 6.269, 21.77], [1.628, 4.52, 22.062], [5.01, 6.096, 19.513], [4.134, 4.192, 19.457], [0.038, 2.738, 19.43], [9.461, 6.266, 23.157], [5.506, 4.523, 23.534], [9.236, 8.054, 19.749], [1.369, 7.941, 19.933], [0.255, 8.022, 23.524], [1.245, 9.833, 18.023], [1.809, 2.928, 18.096], [1.628, 8.02, 22.054], [6.236, 9.324, 17.675], [8.314, 4.52, 23.586], [3.7, 9.819, 18.153], [0.255, 4.515, 23.532], [4.636, 5.708, 14.084], [1.374, 1.051, 19.941], [4.327, 1.446, 15.534], [2.602, 0.981, 18.316], [5.36, 2.912, 14.554], [6.877, 8.015, 22.056], [4.039, 1.172, 19.759], [2.741, 2.772, 21.774], [4.087, 8.111, 16.517], [0.72, 7.107, 17.635], [6.038, 6.451, 17.861], [0.217, 2.762, 21.576], [5.477, 2.593, 19.402], [7.996, 6.266, 21.764], [6.575, 8.101, 19.956], [5.462, 2.778, 21.575], [6.878, 1.02, 22.056], [2.741, 9.77, 21.762], [10.318, 9.821, 19.446], [5.504, 1.021, 23.523], [4.89, 6.297, 16.094], [5.218, 9.799, 19.5], [8.315, 8.013, 23.583], [1.394, 4.799, 19.8], [7.99, 2.771, 21.769], [3.065, 8.023, 23.581], [9.445, 1.069, 19.329], [4.212, 2.771, 23.16], [5.265, 10.278, 15.348], [1.626, 1.019, 22.056], [2.382, 7.14, 14.707], [3.065, 1.018, 23.582], [8.656, 6.055, 18.175], [0.214, 9.771, 21.57], [5.506, 8.02, 23.527], [8.449, 6.234, 13.795], [7.688, 7.833, 18.315], [3.064, 4.523, 23.591], [4.213, 6.27, 23.16], [10.376, 6.339, 19.48], [5.464, 9.765, 21.567], [6.558, 0.937, 19.875], [7.676, 2.456, 15.635], [6.662, 4.564, 19.931], [0.22, 6.265, 21.577], [9.807, 3.988, 15.167], [0.255, 1.015, 23.53], [7.988, 9.767, 21.774], [2.412, 0.871, 15.855], [4.067, 7.891, 19.642], [10.346, 1.261, 15.651], [0.895, 7.823, 14.252], [10.259, 8.114, 16.539], [3.264, 6.609, 13.326], [9.316, 4.912, 12.676], [5.292, 4.238, 13.297], [9.409, 4.406, 19.896], [6.374, 3.722, 16.125], [4.566, 1.851, 17.386], [8.078, 4.446, 18.722], [9.357, 2.716, 16.013], [6.809, 3.429, 17.831], [9.388, 3.279, 17.691], [7.012, 5.157, 15.542], [6.323, 7.755, 15.533], [2.627, 4.455, 18.586], [4.778, 4.288, 16.501], [3.298, 6.022, 17.923], [9.854, 7.129, 15.031], [9.066, 8.999, 17.411]]}, "structure_after_r2SCAN": {"cell_angstrom": [10.5, 10.5, 29.0], "elements": "Si O Si O O Si Si O Si O O O O Si O Si O O O O Si O Si O O Si Si Si O O O O Si O O Si O O O Si O O O Si O Si O O O O O O O Si Si O O O O O O O Si Si Si O Si O O Si O O Hf Hf Hf Hf Hf O O O Hf Hf O Hf Hf O O O O O O Hf O O O O O O Hf Hf O Hf O O O O O O Hf O O O Hf O Hf O Hf Hf O O O O O Hf O Hf O O O O O Hf Hf O Hf Hf O O O O O O O O O O O Al Al Al O Al O V O Al V O O O O Al O O O O", "tags": "1111001010010000000001011110000101010010101000101011001100011111111100112221222221112211211212121111121211121212221211212212121212211221211121221111111111111111111111", "positions_angstrom": [[7.874, 5.156, 8.946], [2.335, 3.901, 10.545], [1.329, 1.171, 11.978], [0.723, 9.52, 15.42], [0.617, 8.298, 5.9], [5.634, 7.336, 8.581], [8.182, 4.016, 11.883], [6.863, 6.361, 9.031], [0.91, 0.647, 15.069], [8.092, 10.269, 7.977], [0.619, 5.64, 6.036], [5.013, 8.066, 9.865], [3.835, 1.949, 5.41], [0.667, 4.243, 6.866], [4.625, 6.351, 7.755], [8.202, 0.136, 6.382], [4.425, 3.103, 7.652], [7.179, 9.641, 5.57], [0.771, 4.534, 8.465], [8.822, 2.155, 8.611], [4.677, 1.736, 8.49], [7.926, 4.285, 10.318], [8.435, 2.931, 7.244], [2.448, 8.736, 9.706], [8.828, 7.56, 12.442], [5.123, 9.573, 16.13], [3.5, 2.93, 11.1], [1.352, 7.004, 6.496], [7.817, 1.752, 6.259], [5.42, 7.312, 5.409], [9.778, 3.491, 6.544], [1.238, 0.568, 13.5], [3.579, 0.453, 6.053], [7.095, 4.881, 12.801], [2.006, 3.444, 6.434], [3.546, 7.881, 10.521], [9.753, 10.49, 5.902], [1.272, 7.04, 8.13], [3.602, 8.147, 12.101], [5.799, 8.831, 5.975], [8.047, 2.436, 12.301], [2.869, 7.014, 5.948], [2.704, 2.011, 12.202], [7.788, 0.97, 9.025], [6.238, 1.427, 8.814], [0.658, 9.84, 6.398], [9.244, 5.991, 8.665], [2.009, 0.063, 5.844], [10.236, 8.876, 10.347], [0.725, 9.852, 8.007], [8.15, 0.594, 10.52], [9.239, 10.207, 12.525], [3.978, 0.544, 7.631], [3.627, 3.347, 6.256], [2.074, 5.412, 11.039], [1.428, 0.305, 10.615], [5.976, 8.555, 7.568], [4.214, 4.76, 5.657], [7.401, 4.099, 7.767], [4.659, 3.745, 11.846], [0.76, 8.462, 12.677], [4.002, 1.934, 9.943], [9.843, 8.746, 11.959], [0.324, 5.992, 8.972], [8.955, 1.151, 11.803], [2.197, 5.579, 12.624], [1.057, 9.554, 9.611], [0.66, 6.037, 10.534], [4.566, 9.791, 5.492], [4.319, 6.324, 6.152], [10.398, 1.918, 11.734], [3.24, 6.291, 10.328], [6.632, 5.21, 21.95], [9.219, 3.457, 23.049], [3.969, 10.46, 23.042], [2.32, 8.74, 18.154], [9.221, 10.457, 23.046], [8.072, 1.711, 23.474], [5.223, 6.958, 21.466], [2.501, 6.959, 21.662], [1.385, 5.21, 21.953], [4.778, 6.779, 19.373], [3.9, 4.873, 19.331], [-0.179, 3.381, 19.295], [9.218, 6.956, 23.048], [5.263, 5.213, 23.425], [8.993, 8.819, 19.398], [1.078, 8.65, 19.852], [0.013, 8.712, 23.415], [0.974, 10.508, 17.91], [1.613, 3.6, 17.995], [1.386, 8.711, 21.945], [5.935, 9.953, 17.514], [8.071, 5.21, 23.477], [3.437, 10.481, 18.167], [0.012, 5.206, 23.423], [4.706, 6.037, 13.875], [1.152, 1.72, 19.836], [4.085, 2.064, 15.395], [2.374, 1.648, 18.187], [5.334, 3.408, 14.545], [6.634, 8.705, 21.947], [3.798, 1.897, 19.632], [2.498, 3.462, 21.665], [3.689, 8.829, 16.486], [0.488, 7.664, 17.587], [5.743, 7.117, 17.698], [-0.026, 3.452, 21.467], [5.223, 3.258, 19.277], [7.753, 6.956, 21.655], [6.341, 8.77, 19.818], [5.22, 3.468, 21.466], [6.636, 1.71, 21.947], [2.498, 10.461, 21.654], [10.148, 10.518, 19.416], [5.262, 1.712, 23.414], [4.384, 6.944, 15.865], [5.02, 10.451, 19.392], [8.072, 8.703, 23.474], [1.15, 5.493, 19.696], [7.748, 3.462, 21.66], [2.822, 8.714, 23.472], [9.209, 1.72, 19.242], [3.969, 3.462, 23.052], [4.961, 10.892, 15.219], [1.383, 1.71, 21.948], [2.609, 7.34, 14.683], [2.822, 1.708, 23.473], [8.4, 6.666, 18.066], [-0.029, 10.461, 21.461], [5.263, 8.71, 23.418], [8.804, 6.04, 13.738], [7.388, 8.443, 18.048], [2.822, 5.213, 23.482], [3.97, 6.961, 23.051], [10.104, 7.012, 19.365], [5.221, 10.456, 21.459], [6.314, 1.612, 19.766], [7.586, 2.882, 15.62], [6.407, 5.268, 19.826], [-0.022, 6.955, 21.468], [9.658, 4.429, 14.95], [0.012, 1.705, 23.421], [7.745, 10.457, 21.665], [2.201, 1.382, 15.816], [3.795, 8.526, 19.55], [10.152, 1.588, 15.485], [1.075, 8.088, 14.297], [10.017, 8.402, 16.308], [3.305, 6.803, 13.137], [9.496, 4.788, 12.417], [5.389, 4.564, 13.163], [9.165, 5.013, 19.726], [6.29, 4.307, 16.026], [4.334, 2.501, 17.231], [7.776, 5.13, 18.662], [9.241, 3.112, 15.861], [6.697, 4.008, 17.754], [9.357, 3.736, 17.466], [7.184, 5.546, 15.399], [5.783, 8.32, 15.35], [2.378, 5.133, 18.489], [4.743, 4.989, 16.36], [3.029, 6.661, 17.77], [10.089, 7.262, 14.928], [8.59, 9.215, 16.715]]}, "run_times": ["melt and quench of 2 cells with the learned potential PET-MAD, 64 runs (166 atoms): 2,394 to 5,449 s each on 4 vCPUs (AMD EPYC, Intel Xeon).", "r²SCAN relaxation, 128 runs (166 atoms): 111 to 646 s each on 16 vCPUs (AMD EPYC, Intel Xeon).", "HSE06 single point, 4 runs (166 atoms): 408 to 1,117 s each on 16 vCPUs (AMD EPYC, Intel Xeon)."]}